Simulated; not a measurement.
{"formula": "KMnZrSe3", "space_group": "Cmcm", "property": "Bader charges", "method": {"name": "r²SCAN+rVV10, with Bader's analysis of the density", "program": "our DFT code", "known_error": "In our tests on over 100 crystals, our DFT code's and VASP's mean charges of an element differed by 0.01 e in the median, and by about 0.3 e at most, in perchlorates, where our DFT code's match a calculation with all the electrons."}, "notes": ["A Bader charge is not an oxidation state: in a salt it's usually smaller, and in an alloy it also counts how the atoms share the space.", "Our own script averages the atoms' charges, and gives any maximum of the density on a bond between two like atoms of a non-metal or metalloid to those atoms.", "Electrons between the atoms, as in an electride, count as an atom's unless the density has a maximum there.", "The remaining notes are on the crystal's structure and ground state.", "Without a U, r²SCAN+rVV10 can turn an insulating sulfide or selenide with moments into a metal, as r²SCAN did GaV₄S₈ in our tests, though most such metals had no gap in HSE06 either.", "r²SCAN+rVV10 can give a metal moments that are too large, or that the real one lacks, and can choose the wrong order."], "caution": "The crystal's structure or ground state is in some doubt; see the notes after the results.", "values": {"mean_charges_e": {"K": 0.82, "Mn": 0.91, "Zr": 1.86, "Se": -1.2}, "mean_basin_volumes_Å3": {"K": 20.8, "Mn": 13.4, "Zr": 14.4, "Se": 33.2}}, "structure": {"cell": {"a": 3.943, "b": 14.589, "c": 10.309}, "sites": [["K", "4c", 0, 0.2553, 0.25], ["Mn", "4c", 0, 0.5382, 0.25], ["Zr", "4a", 0, 0, 0], ["Se", "4c", 0, 0.9333, 0.25], ["Se", "8f", 0, 0.3723, 0.549]], "relaxed_in": "r²SCAN+rVV10", "starting_structure": "a calculated one from the Alexandria database"}, "ground_state": {"method": "r²SCAN+rVV10", "program": "our DFT code", "energy_above_hull_meV_per_atom": 18, "magnetic_order": "ferrimagnetic", "kind_of_order_is_decided_in_this_method": false}, "notes_on_the_results": {"notes": ["The remaining notes are on the crystal's structure and ground state.", "The magnetic order is undecided, since the lowest states are too close to rank with confidence."]}, "run_times": {"this_property": ["Our DFT code, r²SCAN+rVV10 single point with Bader charges (12 atoms, 320 k-points, spin-polarised): 72 s on 16 vCPUs (Intel Xeon)."]}}